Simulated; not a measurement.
{"formula": "NaLiCeF6", "space_group": "P-31c", "property": "Bader charges", "method": {"name": "r²SCAN, with Bader's analysis of the density", "program": "our DFT code", "known_error": "In our tests on over 100 crystals, our DFT code's and VASP's mean charges of an element differed by 0.01 e in the median, and by about 0.3 e at most, in perchlorates, where our DFT code's match a calculation with all the electrons."}, "notes": ["A Bader charge is not an oxidation state: in a salt it's usually smaller, and in an alloy it also counts how the atoms share the space.", "Our own script averages the atoms' charges, and gives any maximum of the density on a bond between two like atoms of a non-metal or metalloid to those atoms.", "The remaining notes are on the crystal's structure and ground state.", "The gap of a halide in r²SCAN is typically 25 to 35% too narrow, by our tests."], "structure": {"cell": {"a": 5.513, "c": 9.482}, "sites": [["Na", "2b", 0, 0, 0], ["Li", "2c", "1/3", "2/3", 0.25], ["Ce", "2d", "2/3", "1/3", 0.25], ["F", "12i", 0.0185, 0.3589, 0.1346]], "relaxed_in": "r²SCAN", "starting_structure": "a calculated one from the Alexandria database"}, "values": {"mean_charges_e": {"Na": 0.91, "Li": 0.92, "Ce": 2.63, "F": -0.74}, "mean_basin_volumes_Å3": {"Na": 8.3, "Li": 3.0, "Ce": 16.0, "F": 16.3}}, "ground_state": {"method": "r²SCAN", "program": "our DFT code", "energy_above_hull_meV_per_atom": 62, "magnetic_order": "none"}, "run_times": {"this_property": ["Our DFT code, r²SCAN single point with Bader charges (18 atoms, 196 k-points): 39 s on 4 vCPUs (Intel Xeon)."]}}